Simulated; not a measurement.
{"formula": "K2LaUTe4", "space_group": "P2/m", "property": "Bader charges", "method": {"name": "r²SCAN+rVV10, with Bader's analysis of the density", "program": "our DFT code", "known_error": "In our tests on over 100 crystals, our DFT code's and VASP's mean charges of an element differed by 0.01 e in the median, and by about 0.3 e at most, in perchlorates, where our DFT code's match a calculation with all the electrons."}, "notes": ["A Bader charge is not an oxidation state: in a salt it's usually smaller, and in an alloy it also counts how the atoms share the space.", "Our own script averages the atoms' charges, and gives any maximum of the density on a bond between two like atoms of a non-metal or metalloid to those atoms.", "The values leave out spin–orbit coupling.", "The remaining notes are on the crystal's structure and ground state.", "A partly filled 5f shell has several states in r²SCAN, and a calculation can end in one that is up to 0.1 eV per atom above the lowest, with another gap and another ranking of the magnetic orders.", "The ground state's moments on uranium are the spins alone, without the orbital moments that spin–orbit coupling brings. The real moments on uranium, and their order, may be quite different, or they may vanish.", "The ground state's two gaps alone don't show whether spin–orbit coupling has inverted the bands.", "With spin–orbit coupling a gap in r²SCAN+rVV10 is usually too narrow, unless the bands are inverted, so it needn't be nearer the real one than the gap without.", "r²SCAN+rVV10 can choose the wrong magnetic order, or give one to a crystal that really has none."], "caution": "The crystal's structure or ground state is in some doubt; see the notes after the results.", "structure": {"cell": {"a": 8.044, "b": 4.643, "c": 8.521, "beta": 108.34}, "sites": [["K", "1a", 0, 0, 0], ["K", "1e", 0.5, 0.5, 0], ["La", "1f", 0, 0.5, 0.5], ["U", "1g", 0.5, 0, 0.5], ["Te", "2m", 0.2437, 0, 0.7203], ["Te", "2n", 0.264, 0.5, 0.2814]], "relaxed_in": "r²SCAN+rVV10", "starting_structure": "a calculated one from the Alexandria database"}, "values": {"mean_charges_e": {"K": 0.8, "La": 1.75, "U": 1.73, "Te": -1.27}, "mean_basin_volumes_Å3": {"K": 22.5, "La": 23.8, "U": 24.9, "Te": 52.1}}, "ground_state": {"method": "r²SCAN+rVV10", "program": "our DFT code", "energy_above_hull_meV_per_atom": 0, "magnetic_order": "ferromagnetic", "kind_of_order_is_decided_in_this_method": false}, "notes_on_the_results": {"notes": ["The remaining notes are on the crystal's structure and ground state.", "The magnetic order is undecided, since the lowest states are too close to rank with confidence.", "The gap depends on the order: in r²SCAN+rVV10 and on the same k-points, another state, with opposed spins and no net moment, has a gap that is 0.14 eV wider.", "In r²SCAN+rVV10, a gap as narrow as this crystal's is often half the real one, or less."]}, "run_times": {"this_property": ["Our DFT code, r²SCAN+rVV10 single point with Bader charges (8 atoms, 128 k-points, spin-polarised): 5.2 min on 16 vCPUs (Intel Xeon)."]}}